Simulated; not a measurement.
{"formula": "Ag5GaBr8", "space_group": "I-4m2", "property": "effective masses", "method": {"name": "r²SCAN+rVV10 without spin–orbit coupling or phonons, as the bare bands' conductivity masses, averaged over each edge's carriers at 300 K", "program": "The DFT code and BoltzTraP2 26.3.1", "known_error": "In our tests against HSE06 with spin–orbit coupling, r²SCAN's mean masses were 8% off for the electrons of 12 semiconductors and 13% off for the holes of nine, which were mostly too light."}, "notes": ["A carrier's mass is the harmonic mean over directions.", "The distance to the next band is the least at one k-point, among the states within 0.1 eV of the edge.", "Coordinates of k are in the reciprocal axes of the conventional cell.", "The remaining notes are on the crystal's structure and ground state.", "r²SCAN+rVV10 puts Cu's and Ag's filled d levels too high, so such a compound's gap is typically 1 to 2 eV too narrow, and can close."], "structure": {"cell": {"a": 8.299, "c": 12.743}, "sites": [["Ag", "2a", 0, 0, 0], ["Ag", "8h", 0.3192, 0.8192, 0.25], ["Ga", "2c", 0, 0.5, 0.25], ["Br", "8i", 0.2585, 0, 0.6532], ["Br", "8i", 0.2864, 0, 0.0868]], "relaxed_in": "r²SCAN+rVV10", "starting_structure": "a calculated one from the Alexandria database"}, "values": {"electron_mass_mₑ": 0.42, "electron_masses_by_direction_mₑ": {"in the ab plane": 0.43, "along c": 0.42}, "electron_density_of_states_mass_mₑ": 0.41, "effective_density_of_conduction_states_at_300_K_per_cm3": 6.6e+18, "conduction_bottom_at": "Γ", "distance_to_the_next_conduction_band_eV": 0.6, "hole_mass_mₑ": 2.0, "hole_masses_by_direction_mₑ": {"in the ab plane": 1.6, "along c": 4.4}, "hole_density_of_states_mass_mₑ": 5.9, "effective_density_of_valence_states_at_300_K_per_cm3": 3.6e+20, "valence_top_at": "near k = (0.33, 0.33, 0)", "distance_to_the_next_valence_band_eV": 0.13}, "ground_state": {"method": "r²SCAN+rVV10", "program": "dft", "energy_above_hull_meV_per_atom": 78, "magnetic_order": "none"}, "run_times": {"this_property": ["r²SCAN+rVV10 single point with band energies, 3 runs (14 atoms, 3×3×3 k-mesh): from 14 s (bands at 1 k-point) to 34 s (bands at 19 k-points) on 4 vCPUs (Intel Xeon), summing to 69 s.", "r²SCAN+rVV10 single point with band energies, 4 runs (14 atoms, 3×3×3 k-mesh): from 18 s (bands at 253 k-points) to 51 s (bands at 320 k-points) on 16 vCPUs, summing to 2.7 min.", "BoltzTraP2, band interpolation and Boltzmann transport (14 atoms, 5 bands, 371 irreducible k-points): 6 s on 4 vCPUs (Intel Xeon).", "Together these used 48 vCPU-minutes."]}}